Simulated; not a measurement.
{"formula": "Ca3Pd4Sn4", "space_group": "Immm", "property": "orbital make-up of the electronic states", "method": {"name": "r²SCAN, with Löwdin's projections of the states", "program": "our DFT code", "known_error": "In our tests on 61 crystals, our DFT code and VASP agreed within 0.05 eV on a centre and 1 point on a share nine times in ten, but another choice of orbitals often changes a share by 10 to 60% of itself, and typically moves a centre by 0.1 eV, or by 0.3 for an early metal's d and 0.7 for a metal's p."}, "notes": ["Our DFT code projects the states on free atoms' orbitals, made orthogonal by Löwdin's method, and our own script averages over energy, so counts and shares are approximate.", "A shell's centre is the mean energy of the middle 80% of its filled states, over all its element's atoms, and its marks are the means around their 10% and 90% points. Its count includes its share of the bonds, so a formally empty shell has one too.", "Energies are from the Fermi level, and states are counted down to −12 eV, or −17 for Sn 5s and Sn 5p. A shell may have gaps between its marks, so its centre is a mean and needn't be a level. Weight in a distant band can pull a mark far out, and the centre too.", "Densities of states are of both spins, and are converged to about 5%, except beside narrow peaks and in dips. Those at the Fermi level are averaged over about 0.1 eV, so beside a steep edge they take in its tail.", "The rest of the states lies in shells that aren't named, such as most elements' outer s, or in no orbital, as between the atoms. Most metals' empty p shells aren't projected on, so their neighbours' counts and shares take in part of that weight.", "The empty d shell of Ca is projected on for the shares, and not for the counts.", "The d shell of Ca is wide enough to take in part of the neighbours' states, so its weight at the Fermi level can be too high.", "These states are calculated without spin–orbit coupling, which would split Sn 5p."], "structure": {"cell": {"a": 4.013, "b": 4.656, "c": 27.272}, "sites": [["Ca", "2a", 0, 0, 0], ["Ca", "4j", 0.5, 0, 0.3535], ["Pd", "4i", 0, 0, 0.2567], ["Pd", "4j", 0.5, 0, 0.0971], ["Sn", "4i", 0, 0, 0.4477], ["Sn", "4j", 0.5, 0, 0.1936]], "relaxed_in": "r²SCAN", "starting_structure": "a calculated one from the Alexandria database"}, "values": {"filled_shells": {"Pd 4d": {"electrons_per_atom": 9.4, "centre_eV": -3.09, "lower_mark_eV": -4.3, "upper_mark_eV": -1.9}, "Sn 5s": {"electrons_per_atom": 1.5, "centre_eV": -7.61, "lower_mark_eV": -9.0, "upper_mark_eV": -2.6}, "Sn 5p": {"electrons_per_atom": 3.2, "centre_eV": -2.61, "lower_mark_eV": -4.9, "upper_mark_eV": -0.4}}, "states_at_the_fermi_level_per_eV_per_atom": 0.47, "mean_states_per_eV_per_atom_in_ranges_from_the_fermi_level": {"−1.5 to 0 eV": 0.48, "−0.3 to 0 eV": 0.48, "0 to 0.3 eV": 0.5, "0 to 1.5 eV": 0.42}, "shares_at_the_fermi_level_percent": {"Sn 5p": 48, "Pd 4d": 21, "Ca 3d": 19, "Sn 5s": 3, "the rest": 9}, "states_at_the_fermi_level_per_eV_per_atom_of_its_element": {"Ca 3d": 0.33, "Pd 4d": 0.27, "Sn 5s": 0.035, "Sn 5p": 0.62}}, "ground_state": {"method": "r²SCAN", "program": "our DFT code", "energy_above_hull_meV_per_atom": 69, "magnetic_order": "none"}, "notes_on_the_results": {"notes": ["Within 1.5 eV of the Fermi level the density of states, per eV and atom and averaged over about 0.1 eV, is highest (0.57) at the lower end of that range. Within 1.5 eV of the Fermi level it is lowest (0.33) at +1.10 eV."]}, "run_times": {"this_property": ["Our DFT code, r²SCAN single point with density of states, 2 runs (11 atoms, 9×9×9 k-mesh, 17×17×17 k-mesh for the density of states): 56 to 88 s each on 16 vCPUs (AMD EPYC).", "Of these, the runs added for the analysis of the shells used 15 vCPU-minutes.", "Of these, the runs added for the analysis of the Fermi level used 23 vCPU-minutes."]}}